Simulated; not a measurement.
{"formula": "Li2Nb4O11", "space_group": "C2/c", "property": "Seebeck coefficient against doping and temperature", "of": {"carriers": "electrons"}, "method": {"name": "Boltzmann equation at a constant relaxation time, on HSE06's bands with spin–orbit coupling, as our own script fitted them to its levels and r²SCAN's", "program": "The DFT code and BoltzTraP2 26.3.1", "known_error": "In our only tests with gaps over 1 eV in r²SCAN, on three oxides and TiCoSb, whose gaps reach 2.2 eV, it fell short of all 14 measured coefficients, typically by a third. Our checks add no k-points between the lines that a note describes, so a value can occasionally be off by several times what they show, above all where many bands cross near an edge, as in a supercell."}, "notes": ["Each mass is that of one parabolic band with as many electrons and the same conductivity or Seebeck coefficient.", "The values without an axis are for grains of all orientations side by side. In so low a symmetry the axes are the conductivity's principal ones, which are found anew at each doping and temperature.", "While one sign of carrier conducts, the coefficient depends on how the relaxation time changes with energy, and not on its length. The second set of values has scattering in proportion to the density of states, which in doped crystals missed measurements by more, nearly always falling short, and sometimes had the wrong sign.", "The highest power factor is sought among the dopings of 10¹⁷ to 10²¹ per cm³ that give the coefficient the carriers' own sign, and leave the Fermi level within 0.5 eV of the gap.", "Doping only moves the Fermi level in the static crystal's bands, which is crude at 10²¹ per cm³. Phonon drag and polarons are left out, and whether the crystal can be so doped or so heated isn't calculated.", "The remaining notes are on the crystal's structure and ground state.", "In a wide-gap oxide of Ti, V, Nb, Ta, Mo or W, the gap in r²SCAN is typically 0 to 15% below the measured edge of absorption, by our tests."], "structure": {"cell": {"a": 10.968, "b": 6.156, "c": 12.712, "beta": 106.84}, "sites": [["Li", "8f", 0.1075, 0.2563, 0.5588], ["Nb", "4c", 0.25, 0.25, 0], ["Nb", "4e", 0, 0.617, 0.25], ["Nb", "8f", 0.1755, 0.0749, 0.2486], ["O", "4e", 0, 0.9913, 0.25], ["O", "8f", 0.077, 0.3374, 0.9079], ["O", "8f", 0.1152, 0.3656, 0.2474], ["O", "8f", 0.1576, 0.2532, 0.7206], ["O", "8f", 0.1693, 0.0731, 0.0935], ["O", "8f", 0.2465, 0.0093, 0.4058]], "relaxed_in": "r²SCAN", "starting_structure": "a calculated one from the Materials Project"}, "values": {"net_doping_per_cm3": [1e+18, 1e+19, 1e+20, 1e+21], "seebeck_coefficient_microvolt_per_K": {"300 K": [-632, -434, -241, -72], "600 K": [-706, -507, -310, -119], "900 K": [-747, -548, -350, -157]}, "seebeck_coefficient_with_scattering_by_density_of_states_microvolt_per_K": {"300 K": [-571, -374, -186, -35], "600 K": [-657, -459, -262, -79], "900 K": [-704, -505, -308, -117]}, "seebeck_coefficient_by_axis_microvolt_per_K": {"best conducting": {"300 K": [-625, -427, -235, -68], "600 K": [-701, -503, -306, -117], "900 K": [-744, -546, -348, -156]}, "second": {"300 K": [-632, -434, -242, -73], "600 K": [-707, -509, -312, -122], "900 K": [-749, -551, -353, -160]}, "third": {"300 K": [-645, -447, -252, -77], "600 K": [-711, -513, -315, -120], "900 K": [-748, -549, -351, -155]}}, "conductivity_over_relaxation_time_1e18_per_ohm_m_s": {"300 K": [0.021, 0.21, 2.1, 17], "600 K": [0.017, 0.16, 1.6, 13], "900 K": [0.013, 0.12, 1.2, 10]}, "conductivity_over_relaxation_time_by_axis_1e18_per_ohm_m_s": {"best conducting": {"300 K": [0.031, 0.31, 3.0, 23], "600 K": [0.023, 0.23, 2.2, 18], "900 K": [0.017, 0.17, 1.7, 14]}, "second": {"300 K": [0.018, 0.18, 1.8, 15], "600 K": [0.014, 0.14, 1.4, 11], "900 K": [0.011, 0.11, 1.1, 9.0]}, "third": {"300 K": [0.015, 0.15, 1.5, 14], "600 K": [0.013, 0.13, 1.3, 11], "900 K": [0.0098, 0.098, 0.97, 8.3]}}, "fermi_level_above_the_conduction_band_bottom_eV": {"300 K": [-0.12, -0.06, 0.0, 0.11], "600 K": [-0.31, -0.19, -0.07, 0.08], "900 K": [-0.52, -0.34, -0.16, 0.04]}, "conductivity_mass_in_electron_masses": {"300 K": [1.3, 1.3, 1.3, 1.6], "600 K": [1.7, 1.7, 1.7, 2.1], "900 K": [2.3, 2.3, 2.3, 2.7]}, "seebeck_mass_in_electron_masses": {"300 K": [2.9, 2.9, 2.9, 2.5], "600 K": [2.6, 2.6, 2.6, 2.2], "900 K": [2.4, 2.4, 2.3, 2.2]}, "highest_power_factor_over_relaxation_time_1e10_W_per_m_K2_s": {"300 K": 15, "600 K": 23, "900 K": 27}, "doping_at_that_power_factor_per_cm3": {"300 K": 3e+20, "600 K": 4e+20, "900 K": 7e+20}, "seebeck_coefficient_at_that_power_factor_microvolt_per_K": {"300 K": -158, "600 K": -184, "900 K": -188}, "gap_of_these_bands_eV": 4.11}, "ground_state": {"method": "r²SCAN", "program": "dft", "energy_above_hull_meV_per_atom": 47, "magnetic_order": "none"}, "notes_on_the_results": {"notes": ["The bands are r²SCAN's, corrected by a fit to HSE06's own levels at 36 k-points. Near the edges the fit misses a point that is left out of it by about 3 meV, on average.", "The bands have a gap of 4.11 eV, against a gap of 3.12 eV in r²SCAN with spin–orbit coupling.", "The sums count the calculated bands' states within 1.2 eV of the band edges, with BoltzTraP2's limit on the Fermi function's argument (fd._FD_XMAX) set to 60. For the second set, our script finds the mean squared velocity at each energy in bins of 0.005 meV, on up to eight randomly shifted k-meshes.", "BoltzTraP2 interpolated the bands from 1,235 k-points that symmetry leaves distinct, and misses further points near the edges by about 1 meV. The crystal's lattice planes lie up to 12.2 Å apart, so each k-point near a band edge was put on a line of 16 across the zone, at right angles to those planes. As a check, the sums were repeated with lines of half as many, and with a Fourier series that is smoother from one line to the next, each time with other random shifts. That changes the given tables of Seebeck coefficients and conductivities by 2% or less, with a coefficient's size taken as at least 86 μV/K and at most 500."]}, "run_times": {"this_property": ["r²SCAN+SOC single point with band energies, 5 runs (34 atoms, 30 k-points): from 35 s (bands at 6 k-points) to 1.8 min (bands at 46 k-points) on 16 vCPUs, summing to 5.5 min.", "Gaussian-process model of a hybrid's correction to the bands, 3 runs: 1 to 2 s each on 4 vCPUs (AMD EPYC), summing to 5 s.", "HSE06+SOC single point with band energies, 5 runs (34 atoms, 15 k-points, bands at 6 k-points, light settings): 2.1 to 3.5 min each on 32 vCPUs (Intel Xeon), summing to 14 min.", "r²SCAN+SOC single point with band energies, 19 runs (34 atoms, 30 k-points): from 52 s (bands at 59 k-points) to 5.1 min (bands at 58 k-points) on 16 vCPUs (Intel Xeon), summing to 54 min.", "BoltzTraP2, band interpolation and Boltzmann transport, 3 runs (34 atoms, 30 bands): from 43 s (623 irreducible k-points) to 52 s (1,235 irreducible k-points) on 4 vCPUs (AMD EPYC), summing to 2.3 min.", "Together these used 24 vCPU-hours."]}}